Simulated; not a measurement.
{"formula": "Ti2I5Br", "space_group": "Amm2", "property": "refractive index and optical absorption", "method": {"name": "r²SCAN+U+rVV10 by independent particles, moved to HSE06's gap, without excitons, local fields, phonons or spin–orbit coupling", "program": "dft", "known_error": "We have no test on magnets, and in our tests on 54 other crystals with direct gaps over 1.2 eV, it missed the refractive index measured below the gap by 3% on average."}, "notes": ["In a magnet one shift for all transitions is crude, and those within an ion's own shell, which colour many such crystals, are missing. Local fields would lower the index and the absorption most for light polarised perpendicular to its chains. If p, d or f levels of I form a band edge, spin–orbit coupling mixes them, which can brighten a weak or forbidden transition, though not one that parity forbids.", "HSE06 can hold up moments and open a false gap in a compound that is really a metal, as many with one d electron or a mixed valence are.", "The onsets share the error of HSE06's gap. In our tests on 44 magnetic insulators of 3d metals, HSE06 missed the measured gap, mostly an edge of absorption, by 0.7 eV on average, and was usually too wide.", "The remaining notes are on the crystal's structure and ground state.", "In our tests on five chlorides and bromides, the gap in r²SCAN with a U was up to 1.5 eV too narrow.", "r²SCAN+U+rVV10 can choose the wrong magnetic order, or give one to a crystal that really has none.", "A U can give moments to a compound with one d electron that really has none, as it does the metal SrVO₃, and VO₂, whose ions really pair."], "caution": "Some of these results are doubtful; see the notes after them.", "values": {"refractive_index_at_long_wavelengths": 2.28, "electronic_permittivity": 5.2, "refractive_index_at_589_nm": 2.53, "refractive_index_at_589_nm_by_polarisation": {"along a": 2.71, "along b": 2.47, "along c": 2.42}, "birefringence_at_long_wavelengths": 0.185, "birefringence_at_589_nm": 0.292, "abbe_number": null, "onset_of_direct_absorption_at_1_per_μm_eV": 2.28, "onset_above_band_gap_eV": 0.21, "onset_of_direct_absorption_at_10_per_μm_eV": 2.75, "direct_absorption_at_589_nm_per_μm": 0.018, "efficiency_of_an_ideal_solar_cell_0.5_μm_thick_by_direct_absorption_percent": 15.3}, "structure": {"cell": {"a": 6.628, "b": 12.375, "c": 7.025}, "sites": [["Ti", "4c", 0.2586, 0, 0], ["I", "2a", 0, 0, 0.3177], ["I", "4d", 0, 0.1556, 0.833], ["I", "4e", 0.5, 0.1605, 0.1672], ["Br", "2b", 0.5, 0, 0.7091]], "relaxed_in": "r²SCAN+U+rVV10 (U = 1.4 eV on Ti)", "starting_structure": "a calculated one from the Open Quantum Materials Database"}, "ground_state": {"method": "r²SCAN+U+rVV10", "program": "dft", "energy_above_hull_meV_per_atom": 26, "magnetic_order": "antiferromagnetic"}, "notes_on_the_results": {"notes": ["Every transition is moved up by 0.72 eV, which makes the least direct gap 2.07 eV, as in HSE06. That is also its band gap.", "The transition across r²SCAN+U+rVV10's least direct gap is forbidden or nearly so: its Kane energy 2|p|²/m is under 0.01 eV. The first transition at that point whose mean Kane energy is 1 eV or more lies 2.69 eV higher.", "The polarisations' onsets lie close together: their spread, from where one reaches 1 per μm to where all do, is 0.07 eV.", "Up to 9 eV, the mean ε₂, smoothed by 0.1 eV, has a peak of 4.5 at 3.8 eV.", "Light of 589 nm lies above the direct gap, so the index there is the real part of a complex one, which we haven't tested and which can change fast with the wavelength. The mean index rises by 0.3164 from 656 to 486 nm, for an Abbe number of 4.9, which doesn't count, since the crystal absorbs at or near those wavelengths.", "Sunlight (AM1.5G) offers 13.1 mA/cm² above the band gap of 2.07 eV, of which a film 500 nm thick on a mirror, with no reflection at its front, absorbs 9.4. With only the radiative loss of a perfect absorber with that gap, a film's efficiency would be 15.3%."]}, "run_times": {"this_property": ["HSE06 single point with band energies (16 atoms, 18 k-points, bands at 8 k-points, spin-polarised): 3.1 min on 32 vCPUs (Intel Xeon).", "r²SCAN+U+rVV10 single point with independent-particle optics, 2 runs (16 atoms, 96 k-points, spin-polarised): 4.2 min (1 k-point for the optics, 48 empty bands) and 1.7 h (118 empty bands, k·p interpolation between the k-points) on 16 vCPUs (Intel Xeon).", "Together these used 30 vCPU-hours."]}}